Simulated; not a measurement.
{"formula": "TiWCr2", "space_group": "Fm-3m", "property": "magnetic ground state among collinear orders", "method": {"name": "r²SCAN", "program": "dft", "known_error": "On metals of V to Ni other than oxides and halides in our tests, it told rightly whether a magnet has a net moment or is an antiferromagnet in 82 of 96, made strong magnets' net moments 14% too large on average, and gave moments to 13 of 22 that have no magnetic order. Its competing phases and elements may have used any of our builds. Put on one zero, their energies agreed within 0.13 meV per atom in nine of ten, but about one magnetic run in fifty ended in another state."}, "notes": ["The moments are spins alone, and a site's is that within a sphere whose radius is about 0.4 of its atom's shortest bond.", "The values with spin–orbit coupling rest on a further run, with no atom moved and the spins started along c. All the others leave it out.", "Moments that are too large can reverse the polarisation's sign, as they do in iron.", "r²SCAN puts the magnetic metals Cr, Fe and Co too low in energy beside many of their compounds, so one that has been made can seem unstable, most of all where that element is among its competing phases.", "In our tests r²SCAN made most magnetic metals' net moments too large, a few by over half. A weak moment can be several times too large, and even a large one may not be real."], "caution": "Some of these results are doubtful; see the notes after them.", "structure": {"cell": {"a": 6.058}, "sites": [["Ti", "4a", 0, 0, 0], ["W", "4b", 0.5, 0.5, 0.5], ["Cr", "8c", 0.25, 0.25, 0.25]], "relaxed_in": "r²SCAN", "starting_structure": "a calculated one from the Alexandria database"}, "values": {"magnetic_order": "ferromagnetic", "kind_of_order_is_decided_in_this_method": true, "net_moment_μB_per_formula_unit": 1.75, "magnetisation_T": 0.37, "site_moments_μB": {"Ti": -0.2, "W": -0.48, "Cr": 1.25}, "spin_polarisation_at_fermi_level_percent": -74, "with_spin_orbit": {"sizes_of_spin_moments_μB": {"Ti": 0.2, "W": 0.47, "Cr": 1.25}, "net_spin_moment_μB_per_formula_unit": 1.76}, "without_it_on_the_same_k_points": {"sizes_of_spin_moments_μB": {"Ti": 0.2, "W": 0.48, "Cr": 1.26}, "net_spin_moment_μB_per_formula_unit": 1.76}, "list_of_orders": [{"order": "parallel spins", "energy_meV_per_magnetic_atom": 0}, {"order": "spins opposed in 1/3 of the Cr–Cr pairs at 3.03 Å (no moment on W and 0.9 μB on Cr)", "energy_meV_per_magnetic_atom": 39}, {"order": "spins opposed in 3/4 of the Cr–W pairs at 2.62 Å and 1/3 of the Cr–Cr pairs at 3.03 Å (0.2 μB on W and 0.9 μB on Cr)", "energy_meV_per_magnetic_atom": 43}]}, "ground_state": {"method": "r²SCAN", "program": "dft", "energy_above_hull_meV_per_atom": 125}, "notes_on_the_results": {"notes": ["By their coarse meshes of k-points, the list's energies can be several meV off.", "The polarisation is averaged over about 0.1 eV, and is negative since it favours the minority spin.", "The opposed moments on W are too small to count in the order's name, and over 0.5 μB they would make it ferrimagnetic.", "This is the lowest state found from 15 collinear starts. The list's distances and energies, per Cr, are from rougher runs with fewer k-points, on the structure relaxed from parallel spins. With the two compared states relaxed and with the full k-points, the best other state lies 33 meV per Cr higher. The list leaves out further states, from +47 up."]}}